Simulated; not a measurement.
{"material": "amorphous CaO on Ge₇Sn", "family": "amorphous insulators on silicon, germanium and other cubic channels", "design": {"channel": "Ge7Sn", "host": "Ca", "guest": null, "share": 0.5, "nitrogen": 0}, "what": "one periodic stack of amorphous CaO and Ge₇Sn(001), with two interfaces", "formula": "Ca71Sn12Ge76O87", "method": "A stack is periodic, with two abrupt interfaces on Ge₇Sn(001), and has no native oxide, interlayer, hydrogen or fixed charge. The insulator has just enough extra anions to take the electrons of the faces' cut bonds. The channel is an unstrained, ordered cell of eight atoms, and not a random alloy. The insulator was melted and quenched between the faces by the learned potential PET-MAD, with every mass set to 25 u, under restraints that keep the channel whole, its back bonds free of anions, the anions apart and the film unpolarised. Then r²SCAN relaxed it for up to about eight steps at one k-point, with the channel's inner planes held, and lined up the two sides by the potentials at their atoms. The insulator's edges are medians over 6 cells of the glass alone, which PET-MAD quenched and r²SCAN relaxed. They are from PBE0 with 1/ε∞ of exact exchange, in one snapshot of PET-MAD's zero-point and 300 K vibrations. The channel's edges are HSE06's at r²SCAN's lattice, with the valence edge raised as spin–orbit coupling raises r²SCAN's. The code is our DFT code, but for the channel's lattice and spin–orbit shift and the glass's ε∞, which are VASP's.", "check_against_measurements": {"summary": "This method failed its check, against internal photoemission from one group on 12 channels and photoemission from seven groups on silicon. Between channels, a change in the insulator's conduction edge over the channel's valence edge was 0.68 eV off (root mean square), where 0.5 was allowed and predicting no change gives 0.70. A change of insulator was 0.69 eV off for electrons, against 0.64, and 0.87 for holes, against 0.92. Without silica, both were about twice as far off as predicting no change. Against internal photoemission, the conduction edges of insulators other than silica lay 0.5 eV too low on silicon, on average, and 0.5 eV too high on germanium. Barriers for holes were 0.7 eV too high on average, and Al₂O₃'s and HfO₂'s on silicon 0.9 to 2.3 eV too high. Nine of the alloy channels weren't compared, SiGe among them. The channel's gap, which the barrier for electrons subtracts, is unchecked, as are the density, the permittivity and the bonds.", "properties": {}}, "caveats": ["The potential feels no long-range field, and it sets where the ions near the interface end up, and so the interface's dipole. Melting eight pairs again in r²SCAN moved their mean barriers by up to 0.7 eV, and the standard errors leave that out.", "A stack has a gap if r²SCAN gives it over 0.3 eV at its one k-point. The others are averaged in, and the mean is unsound if they are the majority.", "By our own rule, a cell is partly crystallised if its cations' strongest Bragg peak is over half a perfect crystal's. Glassy ones have 0.15 to 0.4 of it, and some lie between.", "The hybrid's gaps of these glasses can miss those of real films by about 2 eV either way. Silica's is 9.9 eV against a measured 8.9 (Afanas'ev and Stesmans, 2000)."], "caution": "Some of these results are doubtful; see the notes after them.", "this_stack": {"electron_barrier_ev": 2.505, "hole_barrier_ev": 2.243, "r2scan_gap_at_one_k_point_ev": 0.537}, "mean_of_all_stacks": {"electron_barrier_ev": 2.473, "hole_barrier_ev": 2.276, "percent_with_a_gap": 80.0}, "partly_crystallised": false, "strongest_bragg_peak_of_the_cations": 0.327, "mean_atom_of_the_channel_faces": {"bonds_to_insulator_anions": 2.0, "bonds_to_insulator_cations": 0.0, "bonds_along_the_face": 0.0, "share_with_under_four_bonds": 0.0}, "largest_force_left_ev_angstrom": 0.12, "quench_ps": 13.8, "structure_from_learned_potential": {"lattice_angstrom": [[11.592, 0.0, 0.0], [0.0, 11.592, 0.0], [0.0, 0.0, 36.572]], "sites_fractional": [["Ge", 0.0258, 0.0037, 0.3944], ["Ge", 0.2234, 0.2425, 0.3985], ["Ge", 0.9946, 0.4839, 0.4035], ["Ge", 0.2734, 0.7661, 0.3971], ["Ge", 0.4765, 0.9792, 0.4075], ["Ge", 0.7744, 0.28, 0.3979], ["Ge", 0.5277, 0.5211, 0.401], ["Ge", 0.7235, 0.7368, 0.407], ["Ge", 0.1195, 0.3784, 0.3576], ["Sn", 0.3841, 0.131, 0.3622], ["Ge", 0.1383, 0.8728, 0.3562], ["Sn", 0.3836, 0.6211, 0.3561], ["Ge", 0.6349, 0.3872, 0.3593], ["Sn", 0.8709, 0.1205, 0.3582], ["Ge", 0.6165, 0.8726, 0.3634], ["Sn", 0.8778, 0.6348, 0.3637], ["Ge", 0.0011, 0.2518, 0.3173], ["Ge", 0.2549, 0.0033, 0.3178], ["Ge", 0.0064, 0.7549, 0.3186], ["Ge", 0.2447, 0.4951, 0.3174], ["Ge", 0.5107, 0.2604, 0.3195], ["Ge", 0.7388, 0.9904, 0.3194], ["Ge", 0.5069, 0.7572, 0.3171], ["Ge", 0.7541, 0.5054, 0.3183], ["Ge", 0.125, 0.125, 0.2787], ["Ge", 0.375, 0.375, 0.2787], ["Ge", 0.125, 0.625, 0.2787], ["Ge", 0.375, 0.875, 0.2787], ["Ge", 0.625, 0.125, 0.2787], ["Ge", 0.875, 0.375, 0.2787], ["Ge", 0.625, 0.625, 0.2787], ["Ge", 0.875, 0.875, 0.2787], ["Ge", 0.0041, 0.9959, 0.2403], ["Ge", 0.2459, 0.2541, 0.2403], ["Ge", 0.0041, 0.4959, 0.2403], ["Ge", 0.2459, 0.7541, 0.2403], ["Ge", 0.5041, 0.9959, 0.2403], ["Ge", 0.7459, 0.2541, 0.2403], ["Ge", 0.5041, 0.4959, 0.2403], ["Ge", 0.7459, 0.7541, 0.2403], ["Ge", 0.125, 0.375, 0.1994], ["Sn", 0.375, 0.125, 0.1994], ["Ge", 0.125, 0.875, 0.1994], ["Sn", 0.375, 0.625, 0.1994], ["Ge", 0.625, 0.375, 0.1994], ["Sn", 0.875, 0.125, 0.1994], ["Ge", 0.625, 0.875, 0.1994], ["Sn", 0.875, 0.625, 0.1994], ["Ge", 0.0041, 0.2541, 0.1585], ["Ge", 0.2459, 0.9959, 0.1585], ["Ge", 0.0041, 0.7541, 0.1585], ["Ge", 0.2459, 0.4959, 0.1585], ["Ge", 0.5041, 0.2541, 0.1585], ["Ge", 0.7459, 0.9959, 0.1585], ["Ge", 0.5041, 0.7541, 0.1585], ["Ge", 0.7459, 0.4959, 0.1585], ["Ge", 0.125, 0.125, 0.1202], ["Ge", 0.375, 0.375, 0.1202], ["Ge", 0.125, 0.625, 0.1202], ["Ge", 0.375, 0.875, 0.1202], ["Ge", 0.625, 0.125, 0.1202], ["Ge", 0.875, 0.375, 0.1202], ["Ge", 0.625, 0.625, 0.1202], ["Ge", 0.875, 0.875, 0.1202], ["Ge", 0.0135, 0.9864, 0.0799], ["Ge", 0.2461, 0.2541, 0.0801], ["Ge", 0.0013, 0.5001, 0.0819], ["Ge", 0.2539, 0.7478, 0.0801], ["Ge", 0.5004, 0.0001, 0.0804], ["Ge", 0.7508, 0.25, 0.0838], ["Ge", 0.5093, 0.4929, 0.0793], ["Ge", 0.7439, 0.7559, 0.0794], ["Ge", 0.1232, 0.3821, 0.0418], ["Sn", 0.3793, 0.132, 0.0364], ["Ge", 0.1387, 0.8645, 0.0365], ["Sn", 0.3889, 0.6286, 0.0361], ["Ge", 0.6402, 0.3682, 0.0416], ["Sn", 0.8774, 0.1205, 0.0431], ["Ge", 0.6204, 0.8804, 0.0387], ["Sn", 0.8766, 0.6255, 0.0379], ["Ge", 0.9832, 0.2736, 0.0039], ["Ge", 0.2785, 0.9732, 0.9954], ["Ge", 0.0345, 0.721, 0.995], ["Ge", 0.236, 0.5084, 0.9994], ["Ge", 0.5456, 0.2362, 0.998], ["Ge", 0.7313, 0.0175, 0.9999], ["Ge", 0.4941, 0.7815, 0.9917], ["Ge", 0.7714, 0.4677, 0.9975], ["Ca", 0.4245, 0.0417, 0.5161], ["O", 0.5549, 0.4969, 0.5521], ["O", 0.6178, 0.0718, 0.7163], ["Ca", 0.952, 0.822, 0.4761], ["Ca", 0.5299, 0.5638, 0.7239], ["Ca", 0.2506, 0.495, 0.4452], ["O", 0.9607, 0.5785, 0.6742], ["O", 0.5807, 0.53, 0.7853], ["O", 0.5977, 0.2313, 0.6145], ["O", 0.3823, 0.4411, 0.6279], ["O", 0.0268, 0.2256, 0.5112], ["O", 0.1235, 0.1235, 0.4046], ["Ca", 0.5156, 0.0105, 0.8279], ["Ca", 0.5033, 0.1417, 0.6667], ["O", 0.6322, 0.1189, 0.9804], ["Ca", 0.4607, 0.9468, 0.727], ["Ca", 0.3801, 0.6336, 0.6511], ["O", 0.134, 0.3251, 0.8943], ["Ca", 0.2397, 0.0371, 0.7886], ["O", 0.183, 0.9523, 0.5976], ["O", 0.4506, 0.4669, 0.4381], ["Ca", 0.2637, 0.7764, 0.7472], ["Ca", 0.7603, 0.1883, 0.8342], ["O", 0.3881, 0.8817, 0.9743], ["Ca", 0.1626, 0.7409, 0.5978], ["Ca", 0.9023, 0.355, 0.4808], ["O", 0.2285, 0.6938, 0.4366], ["O", 0.1253, 0.6155, 0.8689], ["O", 0.275, 0.4809, 0.5072], ["Ca", 0.7892, 0.2333, 0.6194], ["O", 0.0807, 0.7291, 0.7303], ["O", 0.387, 0.8949, 0.7839], ["O", 0.8182, 0.43, 0.7374], ["O", 0.9618, 0.1057, 0.7418], ["O", 0.8283, 0.0586, 0.5914], ["Ca", 0.1133, 0.9403, 0.5379], ["Ca", 0.9682, 0.787, 0.6748], ["O", 0.8625, 0.3409, 0.8187], ["O", 0.5221, 0.3138, 0.9586], ["Ca", 0.3185, 0.3525, 0.6811], ["O", 0.978, 0.7717, 0.9533], ["O", 0.323, 0.4045, 0.8218], ["Ca", 0.2931, 0.4965, 0.5761], ["Ca", 0.258, 0.2417, 0.8526], ["Ca", 0.5684, 0.427, 0.6422], ["O", 0.8012, 0.953, 0.9626], ["Ca", 0.9257, 0.6079, 0.7395], ["Ca", 0.7498, 0.4212, 0.903], ["Ca", 0.6808, 0.2747, 0.7229], ["O", 0.5248, 0.0203, 0.4513], ["Ca", 0.4984, 0.7212, 0.7969], ["Ca", 0.2485, 0.2809, 0.5097], ["O", 0.5685, 0.2038, 0.8295], ["Ca", 0.6198, 0.1919, 0.4855], ["O", 0.4621, 0.8304, 0.5143], ["O", 0.7665, 0.797, 0.4491], ["O", 0.8111, 0.2359, 0.6777], ["O", 0.5611, 0.4338, 0.8863], ["O", 0.31, 0.0192, 0.8479], ["Ca", 0.6233, 0.0481, 0.5815], ["Ca", 0.6202, 0.7959, 0.6675], ["O", 0.2021, 0.7357, 0.6572], ["O", 0.2971, 0.1568, 0.663], ["Ca", 0.7667, 0.7559, 0.9532], ["O", 0.5212, 0.3317, 0.6931], ["Ca", 0.8343, 0.0529, 0.6979], ["O", 0.2667, 0.6597, 0.7959], ["O", 0.1088, 0.8881, 0.8058], ["O", 0.8895, 0.6205, 0.8334], ["Ca", 0.1229, 0.1368, 0.7049], ["Ca", 0.1471, 0.5853, 0.6926], ["O", 0.0479, 0.2041, 0.9667], ["Ca", 0.7781, 0.0112, 0.8982], ["O", 0.1216, 0.184, 0.8093], ["O", 0.2375, 0.2999, 0.5703], ["Ca", 0.4713, 0.4464, 0.4991], ["O", 0.5612, 0.9944, 0.8892], ["O", 0.4249, 0.7247, 0.8582], ["O", 0.9515, 0.7864, 0.609], ["O", 0.8775, 0.3646, 0.9806], ["O", 0.563, 0.7333, 0.9518], ["O", 0.1281, 0.6054, 0.9789], ["O", 0.2253, 0.2858, 0.4448], ["O", 0.9764, 0.0602, 0.9012], ["Ca", 0.957, 0.2521, 0.912], ["O", 0.7064, 0.5236, 0.958], ["Ca", 0.5064, 0.4946, 0.9403], ["Ca", 0.0247, 0.039, 0.8421], ["Ca", 0.2364, 0.9307, 0.6682], ["O", 0.7622, 0.2259, 0.8956], ["Ca", 0.775, 0.4983, 0.7959], ["Ca", 0.2424, 0.4778, 0.7705], ["O", 0.24, 0.0214, 0.5003], ["O", 0.2343, 0.9749, 0.7279], ["O", 0.1219, 0.7716, 0.5113], ["O", 0.8897, 0.3741, 0.4149], ["O", 0.7939, 0.8573, 0.6924], ["Ca", 0.032, 0.3662, 0.5634], ["Ca", 0.0169, 0.9921, 0.9526], ["O", 0.6226, 0.6263, 0.4218], ["O", 0.2179, 0.0235, 0.9545], ["O", 0.3654, 0.8734, 0.4202], ["O", 0.3649, 0.1941, 0.9037], ["Ca", 0.9948, 0.9799, 0.6159], ["O", 0.6568, 0.036, 0.5214], ["Ca", 0.4602, 0.2844, 0.5743], ["O", 0.616, 0.8465, 0.591], ["Ca", 0.0924, 0.5827, 0.5144], ["O", 0.4275, 0.0768, 0.5781], ["O", 0.3288, 0.5472, 0.7125], ["Ca", 0.7541, 0.4388, 0.551], ["O", 0.1082, 0.5537, 0.5801], ["O", 0.6303, 0.8457, 0.8127], ["Ca", 0.5559, 0.2177, 0.8986], ["O", 0.2828, 0.4454, 0.958], ["O", 0.049, 0.5031, 0.4481], ["Ca", 0.2805, 0.8321, 0.8349], ["Ca", 0.9923, 0.2837, 0.7736], ["Ca", 0.3683, 0.0094, 0.9066], ["O", 0.5458, 0.7669, 0.7302], ["O", 0.7583, 0.2828, 0.5191], ["Ca", 0.5182, 0.697, 0.5587], ["Ca", 0.3061, 0.5736, 0.851], ["Ca", 0.9311, 0.3842, 0.689], ["Ca", 0.0059, 0.4498, 0.8436], ["O", 0.9204, 0.9276, 0.5256], ["Ca", 0.9432, 0.5789, 0.6133], ["O", 0.8365, 0.0088, 0.8372], ["Ca", 0.6229, 0.887, 0.4844], ["Ca", 0.8505, 0.1115, 0.5291], ["O", 0.1223, 0.3433, 0.7056], ["O", 0.873, 0.398, 0.6016], ["Ca", 0.0616, 0.6827, 0.8053], ["O", 0.8719, 0.7734, 0.7701], ["O", 0.925, 0.4882, 0.5252], ["Ca", 0.0091, 0.9083, 0.7531], ["O", 0.3568, 0.6992, 0.5908], ["O", 0.7285, 0.239, 0.4403], ["O", 0.4427, 0.9169, 0.6615], ["Ca", 0.4134, 0.8914, 0.6015], ["O", 0.933, 0.4772, 0.9029], ["Ca", 0.8099, 0.8608, 0.5727], ["Ca", 0.5776, 0.8001, 0.8857], ["Ca", 0.2922, 0.8204, 0.482], ["Ca", 0.1079, 0.1128, 0.4668], ["Ca", 0.9391, 0.6683, 0.8901], ["Ca", 0.2595, 0.1376, 0.6037], ["Ca", 0.1177, 0.4993, 0.9201], ["Ca", 0.7092, 0.8535, 0.7508], ["O", 0.5686, 0.609, 0.6627], ["Ca", 0.2383, 0.2476, 0.9426], ["O", 0.4487, 0.2547, 0.5126], ["O", 0.031, 0.9857, 0.6727], ["O", 0.051, 0.4984, 0.7803], ["O", 0.0077, 0.9629, 0.4402], ["Ca", 0.8079, 0.8144, 0.8293], ["O", 0.7757, 0.7883, 0.8946], ["Ca", 0.5143, 0.3916, 0.8264]]}, "structure_after_r2scan": {"lattice_angstrom": [[11.592, 0.0, 0.0], [0.0, 11.592, 0.0], [0.0, 0.0, 36.572]], "sites_fractional": [["Ge", 0.022, 0.998, 0.3928], ["Ge", 0.2116, 0.2399, 0.3981], ["Ge", 0.9848, 0.4804, 0.4026], ["Ge", 0.2695, 0.7636, 0.3952], ["Ge", 0.4668, 0.9786, 0.4048], ["Ge", 0.7684, 0.2737, 0.3982], ["Ge", 0.5191, 0.5143, 0.4], ["Ge", 0.7095, 0.7352, 0.4052], ["Ge", 0.1132, 0.3779, 0.3573], ["Sn", 0.3758, 0.1343, 0.362], ["Ge", 0.1345, 0.8696, 0.3549], ["Sn", 0.3811, 0.6195, 0.3552], ["Ge", 0.6321, 0.3823, 0.3595], ["Sn", 0.8667, 0.1166, 0.3583], ["Ge", 0.6083, 0.8713, 0.3624], ["Sn", 0.8712, 0.6349, 0.3642], ["Ge", 0.9979, 0.249, 0.3171], ["Ge", 0.2522, 0.0018, 0.3173], ["Ge", 0.0027, 0.7518, 0.3178], ["Ge", 0.2419, 0.4923, 0.3169], ["Ge", 0.5084, 0.2581, 0.3188], ["Ge", 0.7357, 0.988, 0.3184], ["Ge", 0.5047, 0.7549, 0.3159], ["Ge", 0.7509, 0.503, 0.3183], ["Ge", 0.125, 0.125, 0.2787], ["Ge", 0.375, 0.375, 0.2787], ["Ge", 0.125, 0.625, 0.2787], ["Ge", 0.375, 0.875, 0.2787], ["Ge", 0.625, 0.125, 0.2787], ["Ge", 0.875, 0.375, 0.2787], ["Ge", 0.625, 0.625, 0.2787], ["Ge", 0.875, 0.875, 0.2787], ["Ge", 0.0041, 0.9959, 0.2403], ["Ge", 0.2459, 0.2541, 0.2403], ["Ge", 0.0041, 0.4959, 0.2403], ["Ge", 0.2459, 0.7541, 0.2403], ["Ge", 0.5041, 0.9959, 0.2403], ["Ge", 0.7459, 0.2541, 0.2403], ["Ge", 0.5041, 0.4959, 0.2403], ["Ge", 0.7459, 0.7541, 0.2403], ["Ge", 0.125, 0.375, 0.1994], ["Sn", 0.375, 0.125, 0.1994], ["Ge", 0.125, 0.875, 0.1994], ["Sn", 0.375, 0.625, 0.1994], ["Ge", 0.625, 0.375, 0.1994], ["Sn", 0.875, 0.125, 0.1994], ["Ge", 0.625, 0.875, 0.1994], ["Sn", 0.875, 0.625, 0.1994], ["Ge", 0.0041, 0.2541, 0.1585], ["Ge", 0.2459, 0.9959, 0.1585], ["Ge", 0.0041, 0.7541, 0.1585], ["Ge", 0.2459, 0.4959, 0.1585], ["Ge", 0.5041, 0.2541, 0.1585], ["Ge", 0.7459, 0.9959, 0.1585], ["Ge", 0.5041, 0.7541, 0.1585], ["Ge", 0.7459, 0.4959, 0.1585], ["Ge", 0.125, 0.125, 0.1202], ["Ge", 0.375, 0.375, 0.1202], ["Ge", 0.125, 0.625, 0.1202], ["Ge", 0.375, 0.875, 0.1202], ["Ge", 0.625, 0.125, 0.1202], ["Ge", 0.875, 0.375, 0.1202], ["Ge", 0.625, 0.625, 0.1202], ["Ge", 0.875, 0.875, 0.1202], ["Ge", 0.011, 0.9887, 0.0803], ["Ge", 0.244, 0.2552, 0.0802], ["Ge", 0.0006, 0.5001, 0.0823], ["Ge", 0.2541, 0.7472, 0.0809], ["Ge", 0.4988, 0.0013, 0.0812], ["Ge", 0.7506, 0.2494, 0.0842], ["Ge", 0.5071, 0.4937, 0.08], ["Ge", 0.7429, 0.7562, 0.0803], ["Ge", 0.1197, 0.3812, 0.0413], ["Sn", 0.3756, 0.1311, 0.0368], ["Ge", 0.136, 0.864, 0.0387], ["Sn", 0.3856, 0.6266, 0.0357], ["Ge", 0.6348, 0.3658, 0.043], ["Sn", 0.875, 0.1209, 0.0424], ["Ge", 0.6188, 0.8808, 0.0406], ["Sn", 0.8721, 0.6244, 0.0388], ["Ge", 0.9762, 0.2764, 0.0032], ["Ge", 0.2719, 0.9721, 0.9972], ["Ge", 0.0294, 0.7237, 0.9978], ["Ge", 0.2288, 0.5107, 0.9988], ["Ge", 0.5411, 0.2344, 0.9991], ["Ge", 0.7278, 0.0144, 0.0007], ["Ge", 0.4923, 0.7836, 0.9937], ["Ge", 0.7622, 0.4684, 0.9995], ["Ca", 0.3978, 0.0398, 0.5151], ["O", 0.5389, 0.5091, 0.5473], ["O", 0.58, 0.0675, 0.7191], ["Ca", 0.9249, 0.82, 0.4744], ["Ca", 0.5013, 0.563, 0.7229], ["Ca", 0.2368, 0.4937, 0.4445], ["O", 0.9238, 0.5782, 0.6786], ["O", 0.5572, 0.5253, 0.7851], ["O", 0.5683, 0.2243, 0.6137], ["O", 0.3577, 0.4316, 0.6249], ["O", 0.9963, 0.2149, 0.5103], ["O", 0.121, 0.1147, 0.404], ["Ca", 0.5003, 0.0084, 0.8261], ["Ca", 0.4687, 0.1334, 0.6653], ["O", 0.6288, 0.1177, 0.9825], ["Ca", 0.418, 0.9513, 0.7267], ["Ca", 0.3485, 0.6212, 0.6495], ["O", 0.1167, 0.3305, 0.8945], ["Ca", 0.2169, 0.0359, 0.7888], ["O", 0.1451, 0.9436, 0.5984], ["O", 0.44, 0.4624, 0.4372], ["Ca", 0.2675, 0.756, 0.7452], ["Ca", 0.7466, 0.1858, 0.8347], ["O", 0.3829, 0.8812, 0.9773], ["Ca", 0.1264, 0.7307, 0.5993], ["Ca", 0.8718, 0.342, 0.4798], ["O", 0.2224, 0.6912, 0.4343], ["O", 0.1046, 0.6099, 0.8656], ["O", 0.2519, 0.4761, 0.5068], ["Ca", 0.7601, 0.2272, 0.6197], ["O", 0.0739, 0.7126, 0.7389], ["O", 0.3656, 0.9017, 0.7853], ["O", 0.8016, 0.4219, 0.7423], ["O", 0.951, 0.1097, 0.7405], ["O", 0.7991, 0.0515, 0.5913], ["Ca", 0.0801, 0.9354, 0.537], ["Ca", 0.8919, 0.7802, 0.6807], ["O", 0.855, 0.3346, 0.8211], ["O", 0.5157, 0.3091, 0.9593], ["Ca", 0.2884, 0.3505, 0.6791], ["O", 0.9735, 0.78, 0.9574], ["O", 0.3082, 0.4019, 0.8256], ["Ca", 0.2596, 0.4916, 0.5746], ["Ca", 0.2449, 0.2359, 0.8537], ["Ca", 0.542, 0.4193, 0.6422], ["O", 0.7924, 0.949, 0.9628], ["Ca", 0.9034, 0.609, 0.7485], ["Ca", 0.7358, 0.4091, 0.908], ["Ca", 0.6432, 0.2615, 0.7235], ["O", 0.5135, 0.0226, 0.4483], ["Ca", 0.4834, 0.7197, 0.7975], ["Ca", 0.2235, 0.2766, 0.509], ["O", 0.5538, 0.2025, 0.8302], ["Ca", 0.5958, 0.1894, 0.4837], ["O", 0.4309, 0.8341, 0.512], ["O", 0.7437, 0.7973, 0.4478], ["O", 0.7782, 0.2302, 0.6788], ["O", 0.5528, 0.4289, 0.8876], ["O", 0.285, 0.0225, 0.8491], ["Ca", 0.5904, 0.0429, 0.5814], ["Ca", 0.5722, 0.7983, 0.6558], ["O", 0.1778, 0.7206, 0.6577], ["O", 0.2647, 0.1571, 0.6612], ["Ca", 0.7677, 0.751, 0.9522], ["O", 0.4894, 0.3222, 0.6921], ["Ca", 0.8144, 0.051, 0.7], ["O", 0.2696, 0.6552, 0.7968], ["O", 0.0874, 0.885, 0.8066], ["O", 0.8691, 0.6414, 0.8143], ["Ca", 0.1015, 0.1389, 0.7025], ["Ca", 0.1137, 0.5804, 0.6962], ["O", 0.0375, 0.2066, 0.9657], ["Ca", 0.7702, 0.0012, 0.8971], ["O", 0.1053, 0.1876, 0.811], ["O", 0.2048, 0.294, 0.5692], ["Ca", 0.4499, 0.4415, 0.4987], ["O", 0.5445, 0.9921, 0.8883], ["O", 0.4115, 0.7307, 0.8598], ["O", 0.9137, 0.7738, 0.6101], ["O", 0.8722, 0.3717, 0.9807], ["O", 0.5614, 0.7406, 0.9537], ["O", 0.119, 0.6073, 0.9803], ["O", 0.2087, 0.2844, 0.4442], ["O", 0.9684, 0.0532, 0.9017], ["Ca", 0.9452, 0.241, 0.9103], ["O", 0.6908, 0.5206, 0.9608], ["Ca", 0.4904, 0.4878, 0.9406], ["Ca", 0.0133, 0.0352, 0.8422], ["Ca", 0.1983, 0.913, 0.6683], ["O", 0.7503, 0.2156, 0.8968], ["Ca", 0.7502, 0.4815, 0.798], ["Ca", 0.239, 0.47, 0.7721], ["O", 0.2109, 0.0191, 0.5001], ["O", 0.2104, 0.9707, 0.7272], ["O", 0.0918, 0.7686, 0.5083], ["O", 0.8872, 0.3647, 0.4138], ["O", 0.7297, 0.8772, 0.6782], ["Ca", 0.9993, 0.3621, 0.5622], ["Ca", 0.0092, 0.9871, 0.9534], ["O", 0.6146, 0.6204, 0.4196], ["O", 0.2087, 0.0202, 0.9566], ["O", 0.356, 0.8747, 0.418], ["O", 0.3518, 0.1935, 0.9052], ["Ca", 0.9565, 0.9622, 0.6193], ["O", 0.624, 0.0335, 0.521], ["Ca", 0.4261, 0.2752, 0.5751], ["O", 0.5784, 0.8405, 0.5904], ["Ca", 0.0643, 0.5776, 0.5121], ["O", 0.3922, 0.0733, 0.5771], ["O", 0.3031, 0.539, 0.7118], ["Ca", 0.7273, 0.4369, 0.5494], ["O", 0.0753, 0.5473, 0.5795], ["O", 0.6155, 0.8557, 0.8029], ["Ca", 0.5436, 0.2087, 0.8983], ["O", 0.2727, 0.4516, 0.9566], ["O", 0.0384, 0.5069, 0.4465], ["Ca", 0.2659, 0.8357, 0.8347], ["Ca", 0.976, 0.2834, 0.7726], ["Ca", 0.352, 0.0086, 0.9067], ["O", 0.485, 0.7611, 0.7299], ["O", 0.7295, 0.2764, 0.5192], ["Ca", 0.4827, 0.6968, 0.5557], ["Ca", 0.2947, 0.574, 0.8531], ["Ca", 0.8984, 0.3818, 0.6917], ["Ca", 0.0146, 0.4242, 0.8424], ["O", 0.886, 0.9181, 0.5252], ["Ca", 0.9145, 0.5712, 0.6167], ["O", 0.8249, 0.01, 0.8369], ["Ca", 0.5972, 0.885, 0.483], ["Ca", 0.8192, 0.1038, 0.5295], ["O", 0.0932, 0.3404, 0.7024], ["O", 0.8404, 0.3948, 0.6009], ["Ca", 0.0712, 0.6744, 0.8035], ["O", 0.8406, 0.8088, 0.7471], ["O", 0.9003, 0.4774, 0.5223], ["Ca", 0.0139, 0.9088, 0.7475], ["O", 0.3214, 0.6933, 0.5893], ["O", 0.7239, 0.2382, 0.4418], ["O", 0.4046, 0.92, 0.6583], ["Ca", 0.3682, 0.8889, 0.5988], ["O", 0.9078, 0.4835, 0.8969], ["Ca", 0.7761, 0.8541, 0.5733], ["Ca", 0.5649, 0.7988, 0.8892], ["Ca", 0.2615, 0.8237, 0.4798], ["Ca", 0.0833, 0.111, 0.4655], ["Ca", 0.9045, 0.6614, 0.8745], ["Ca", 0.2225, 0.1315, 0.6028], ["Ca", 0.0866, 0.5076, 0.9197], ["Ca", 0.6569, 0.8656, 0.739], ["O", 0.5379, 0.6029, 0.6615], ["Ca", 0.2257, 0.2555, 0.9425], ["O", 0.4234, 0.2509, 0.5125], ["O", 0.9958, 0.9646, 0.6768], ["O", 0.0519, 0.4823, 0.7824], ["O", 0.9971, 0.9548, 0.4382], ["Ca", 0.7978, 0.8347, 0.8123], ["O", 0.7634, 0.7846, 0.8938], ["Ca", 0.4976, 0.3886, 0.8281]]}, "definitions": "The barrier for holes is the channel's valence edge less the insulator's, and that for electrons is the insulator's conduction edge less the channel's. By our own rule, the glass's valence edge passes over one filled level for every 20 anions, which in oxides usually puts it 0.2 to 0.7 eV under the highest, and with nitrogen can put it further. Its conduction edge passes over up to as many empty levels that are spread over fewer than ten atoms.", "notes_on_the_results": {"caveats": ["The channel has next to no gap in this calculation, and any that the real one has would lower the barrier for electrons."]}, "run_times": ["r²SCAN and HSE06 on the channel's crystal in our DFT code (8 atoms): 55 s on 16 vCPUs (Intel Xeon).", "melt, quench and vibrations of the glass with PET-MAD, 6 runs (112 atoms): 1,870 to 2,284 s each on 4 vCPUs (AMD EPYC).", "r²SCAN relaxation of the glass in our DFT code, 6 runs (112 atoms): 133 to 741 s each on 16 vCPUs (AMD EPYC).", "levels of the glass in our DFT code, once with HSE06 and twice with dielectric-dependent PBE0, 6 runs (112 atoms): 326 to 710 s each on 16 vCPUs (AMD EPYC, Intel Xeon).", "melt and quench of the insulator on the channel with PET-MAD, 10 runs (246 atoms): 545 to 1,085 s each on 16 vCPUs (AMD EPYC, Intel Xeon).", "r²SCAN relaxation of the stack in our DFT code, 10 runs (246 atoms): 425 to 986 s each on 16 vCPUs (AMD EPYC, Intel Xeon)."]}